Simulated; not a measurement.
{"formula": "Zr2V3Pt", "space_group": "P6_3/mmc", "property": "electric field gradients and quadrupole couplings", "method": {"name": "r²SCAN", "program": "dft", "known_error": "These runs use the DFT code's usual PAW data, as the ground state did."}, "notes": ["The gradients are for atoms at rest. Vzz is the tensor's principal value of largest size. A coupling is the size of eQVzz/h, for the isotope's tabulated quadrupole moment Q (Stone, IAEA, INDC(NDS)-0833, 2021).", "Spin–orbit coupling is left out, which can move the gradients at and beside Pt. In our tests it moved some heavy elements' by next to nothing, and Bi's in Bi₂Se₃ by over half.", "We haven't compared a gradient at Pt with measurement, so the known error doesn't cover it.", "The gradients are those of the magnetic state, whose order, uneven filling of the orbitals or slight distortion can give a site a gradient or an asymmetry that the structure's symmetry forbids. Where it makes a site's atoms differ, the largest is given. An NQR line leaves out the hyperfine field of that order, which would split it."], "caution": "Some of these results are doubtful; see the notes after them.", "values": {"sites": {"Zr": {"Vzz_1e21_V_per_m2": -3.4, "asymmetry": 0.11, "isotope": "91Zr", "quadrupole_coupling_size_MHz": 14.5, "highest_NQR_line_MHz": 4.33}, "V": {"Vzz_1e21_V_per_m2": -2.12, "asymmetry": 0.64, "isotope": "51V", "quadrupole_coupling_size_MHz": 2.67, "highest_NQR_line_MHz": 0.548}, "Pt": {"Vzz_1e21_V_per_m2": -14.6, "asymmetry": 0.01, "Vzz_axis": "along c"}}}, "structure": {"cell": {"a": 5.134, "c": 8.753}, "sites": [["Zr", "4f", "1/3", "2/3", 0.0596], ["V", "6h", 0.8274, 0.6548, 0.25], ["Pt", "2a", 0, 0, 0]], "relaxed_in": "r²SCAN", "starting_structure": "a guess, made by putting other elements into another crystal's structure, and relaxing or resizing it with learned potentials"}, "ground_state": {"method": "r²SCAN", "program": "dft", "energy_above_hull_meV_per_atom": 0, "magnetic_order": "antiferromagnetic"}, "notes_on_the_results": {"notes": ["Among the atoms of Pt, Vzz lies along 2 different directions.", "By Löwdin's projections in the DFT code, Pt's d orbitals hold 8.80 electrons, and dxy + dx²−y² − (dxz + dyz)/2 − dz² is +0.01, with z along the axis of Vzz. These counts move charge from anions to cations, so they compare only between sites with like neighbours, and to about 0.03 electron. A positive imbalance makes Vzz more positive, but uneven p orbitals, which aren't counted, often outweigh it.", "The gradient at Pt is what is left of large parts that cancel.", "At Zr and V, a coarser mesh of k-points may change the gradient by up to a quarter, or by 0.04 × 10²¹ V/m² where it is small.", "The remaining notes are on the crystal's structure and ground state.", "DFT often gives a metal weak moments that the real one lacks, so this one's may not be real."]}, "run_times": {"this_property": ["r²SCAN single point with electric field gradients (24 atoms, 450 k-points, spin-polarised): 3.5 min on 16 vCPUs (Intel Xeon).", "r²SCAN single point with electric field gradients on a coarser k-mesh as a check (24 atoms, 224 k-points, spin-polarised): 3.4 min on 16 vCPUs (Intel Xeon).", "r²SCAN single point (24 atoms, 300 k-points, spin-polarised): 2.1 min on 16 vCPUs (AMD EPYC).", "Together these used 2.4 vCPU-hours."]}}